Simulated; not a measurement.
{"formula": "SrVHO2", "space_group": "P4/mmm", "property": "lattice thermal conductivity", "of": {"temperature_K": 300}, "method": {"name": "the phonons' Boltzmann equation with three-phonon, four-phonon and isotope scattering but none by spins, and wave-like tunnelling between branches, on forces from r²SCAN", "program": "The DFT code, phono3py 4.13 and FourPhonon 1.3, with our own scripts for the force constants", "known_error": "Our test against measurement left out runs that failed such a check."}, "notes": ["The forces are those of the antiferromagnetic state that was calculated, at 0 K. Heat that the spins carry is left out, and so is their scattering of phonons. That scattering would lower the lattice's part, above all where the spins are disordered. In our test at 300 K, MnF₂, MnO and MnTe, and NiO and Fe₂O₃ with a U, came out at 0.7 to 1.4 times their measured conductivities, but Cr₂O₃ at 3.4 times.", "Wavevectors q are in the reciprocal axes of the conventional cell.", "The remaining notes are on the crystal's structure and ground state.", "r²SCAN can choose the wrong magnetic order, or give one to a crystal that really has none."], "caution": "Some of these results are doubtful; see the notes after them.", "values": {"conductivity_W_per_m_K": null}, "structure": {"cell": {"a": 3.929, "c": 3.661}, "sites": [["Sr", "1a", 0, 0, 0], ["V", "1d", 0.5, 0.5, 0.5], ["O", "2e", 0, 0.5, 0.5], ["H", "1c", 0.5, 0.5, 0]], "relaxed_in": "r²SCAN", "starting_structure": "a calculated one from the Open Quantum Materials Database"}, "ground_state": {"method": "r²SCAN", "program": "dft", "energy_above_hull_meV_per_atom": 0, "magnetic_order": "antiferromagnetic"}, "notes_on_the_results": {"notes": ["The conductivity isn't settled, since the fitted force constants miss the harmonic forces by 5.3%, where the limit is 5%. That is a failure of the fit, which in a magnet or a metal can come of the electrons changing their state as the atoms move.", "The solution itself came to 11.2 W/(m K), as a mean over directions. That and the figures below may be far off, and count as no values. The force constants were fitted to the forces in 62 randomly displaced supercells, with Born charges found by perturbation theory with PBEsol+U, on the crystal as relaxed in that, with a U of 2.4 eV on V.", "By direction, the solution came to 12.3 W/(m K) in the plane of a and b, and 8.98 along c.", "The heat capacity is 2.59 MJ/(m³ K). In displacements as large as classical thermal motion's, the cubic forces are 15% of the harmonic ones. The strongest bonds set that figure, which says little of a loosely held atom. Over all the modes, most of which carry little heat, the phonons' widths are on average 1.7% of their frequencies. Four-phonon collisions make 8% of the scattering of those that carry the heat.", "Half of the heat is carried by phonons below 110 cm⁻¹, and nine tenths below 338, in a spectrum that reaches 1825 and whose widest gap runs from 837 to 1428. Half is carried by free paths of over 15 nm, in modes that hold 2.2% of the heat capacity. Half is carried by phonons that are faster than 4.0 km/s, and half by those that live longer than 4.5 ps. These medians follow whichever modes still carry the heat, so more scattering can raise them.", "By frequency, in steps of 50 cm⁻¹ from zero, the shares of the heat are 20, 27, 11, 9, 11, 10, 4, 2 and 2%, with 4% above 450. By branch, counted from the lowest at each wavevector, the first 6 carry 12, 20, 27, 5, 9 and 7%, and the other 9 together 20%.", "These are the 8 modes with the largest shares of the heat on this mesh of 2,535 wavevectors, each with its number of equivalent wavevectors, its frequency, speed and lifetime, and their joint share: branch 2 at q = (1/13, 0, 0), ×4, 31 cm⁻¹, 4.5 km/s, 120 ps, 4.8%; branch 3 at q = (0, 0, 1/15), ×2, 40 cm⁻¹, 6.4 km/s, 130 ps, 4.7%; branch 3 at q = (1/13, 0, 0), ×4, 51 cm⁻¹, 7.5 km/s, 37 ps, 4.1%; branch 3 at q = (1/13, 1/13, 0), ×4, 72 cm⁻¹, 7.5 km/s, 35 ps, 3.3%; branch 2 at q = (1/13, 0, 1/15), ×8, 39 cm⁻¹, 4.2 km/s, 54 ps, 3.1%; branch 3 at q = (1/13, 0, 1/15), ×8, 61 cm⁻¹, 6.6 km/s, 18 ps, 2.6%; branch 1 at q = (1/13, 0, 1/15), ×8, 39 cm⁻¹, 4.2 km/s, 32 ps, 1.9%; branch 3 at q = (1/13, 1/13, 1/15), ×8, 78 cm⁻¹, 6.8 km/s, 14 ps, 1.9%. The modes nearest Γ also stand for the longer waves that the mesh misses, so their shares, and those of the lowest frequencies, depend on the mesh.", "It would be 12% higher without four-phonon scattering, 1% higher with one isotope of each element, and 1% lower by relaxation times, which treat every collision as resisting the flow. Tunnelling between modes gives 2% of it, or 0.24 W/(m K), which is left out of the shares of the heat above. Our own correction for the longest sound waves, which phono3py's mesh samples poorly, gives 11% of the conductivity. In grains of 100 nm, whose walls scatter every phonon, it is 7.72 W/(m K), or 69% as much. That includes 0.24 W/(m K) of tunnelling, which was calculated again with the walls' scattering added to the modes' widths. Of the heat in those grains, tunnelling aside, half is carried below 195 cm⁻¹ and nine tenths below 365, and the lowest three branches carry 42%. With tunnelling, the conductivity within such a grain is 8.81 W/(m K) along a, 8.81 along b and 5.54 along c.", "By the fitted force constants, the lowest optical mode at Γ is 163 cm⁻¹, moving the atoms mostly along c, with 49% of its kinetic energy on Sr, 31% on V and 20% on O; and the lowest mode of the waves that double the cell, at X, is 108 cm⁻¹, moving the atoms mostly along c, with 99% of its kinetic energy on Sr. A mode can be low because its atoms are heavy, so these shares needn't show which atom is held most loosely.", "The crystal is taken as perfectly ordered, and any mixing of its elements on one kind of site, as in a solid solution, would usually lower the conductivity, and greatly if their masses differ widely. Hydrogen's zero-point motion is large, and its effect on the force constants is left out. In our test, r²SCAN gave LiH 1.5 times its measured conductivity, and NaH 3 times a pressed pellet's.", "A separate calculation of its harmonic spectrum, by frozen waves, found no imaginary mode at its own wavevectors.", "The remaining notes are on the crystal's structure and ground state.", "Without a U, the gap in r²SCAN of a compound with moments on an open d shell can be several times too narrow."]}, "run_times": {"this_property": ["Drawing of randomly displaced supercells: 1 s on 4 vCPUs (Intel Xeon).", "r²SCAN single point, 66 runs (spin-polarised): from 20 s (30 atoms, 60 k-points) to 3.0 min (50 atoms, 45 k-points) on 16 vCPUs, summing to 82 min.", "PBEsol+U single point, 6 runs (10 atoms, spin-polarised): from 5 s (75 k-points, light settings) to 13 s (8×8×8 k-mesh) on 4 vCPUs, summing to 48 s.", "PBEsol+U search for the lowest filling of the orbitals, 2 runs (10 atoms, 3×3×3 k-mesh, spin-polarised, light settings): 3 to 12 s each on 4 vCPUs (Intel Xeon).", "PBEsol+U relaxation (10 atoms, 192 k-points, spin-polarised, 5 steps): 15 s on 4 vCPUs (Intel Xeon).", "PBEsol+U single point with band energies, 3 runs (10 atoms, 7×7×7 k-mesh, spin-polarised): from 10 s (bands at 17 k-points) to 22 s (bands at 107 k-points) on 4 vCPUs (Intel Xeon), summing to 44 s.", "PBEsol+U DFPT permittivity and Born charges with their ground state (10 atoms, 192 k-points, further k-points of its own for the field's response, spin-polarised): 28 s on 16 vCPUs (Intel Xeon).", "phono3py and FourPhonon, phonon Boltzmann transport with three-phonon scattering and randomly sampled four-phonon processes, after a fit of force constants to given forces (5 atoms, 2,535 three-phonon q-points): 3.8 min on 16 vCPUs (Intel Xeon).", "Together these used 23 vCPU-hours."]}}